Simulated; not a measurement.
{"formula": "Y2Fe3Rh", "space_group": "P6_3/mmc", "property": "magnetic ground state among collinear orders", "method": {"name": "r²SCAN", "program": "dft", "known_error": "On metals of V to Ni other than oxides and halides in our tests, it told rightly whether a magnet has a net moment or is an antiferromagnet in 82 of 96, made strong magnets' net moments 14% too large on average, and gave moments to 13 of 22 that have no magnetic order. Its competing phases and elements may have used any of our builds. Put on one zero, their energies agreed within 0.13 meV per atom in nine of ten, but about one magnetic run in fifty ended in another state."}, "notes": ["The moments are spins alone, and a site's is that within a sphere whose radius is about 0.4 of its atom's shortest bond.", "Moments that are too large can reverse the polarisation's sign, as they do in iron.", "r²SCAN puts the magnetic metals Cr, Fe and Co too low in energy beside many of their compounds, so one that has been made can seem unstable, most of all where that element is among its competing phases.", "In our tests r²SCAN made most magnetic metals' net moments too large, a few by over half. A weak moment can be several times too large, and even a large one may not be real."], "caution": "Some of these results are doubtful; see the notes after them.", "values": {"magnetic_order": "ferromagnetic", "kind_of_order_is_decided_in_this_method": true, "net_moment_μB_per_formula_unit": 6.84, "magnetisation_T": 0.77, "site_moments_μB": {"Y": -0.42, "Fe": 2.84, "Rh": 0.57}, "spin_polarisation_at_fermi_level_percent": -34, "list_of_orders": [{"order": "parallel spins", "energy_meV_per_magnetic_atom": 0}, {"order": "spins opposed in none of the Fe–Fe pairs at 2.60 Å and half at 4.66 Å", "energy_meV_per_magnetic_atom": 48}, {"order": "spins opposed in none of the Fe–Fe pairs at 2.60 Å and all at 4.66 Å", "energy_meV_per_magnetic_atom": 79}, {"order": "spins opposed in 1/3 of the Fe–Fe pairs at 2.60 Å and 2/3 at 4.66 Å", "energy_meV_per_magnetic_atom": 111}]}, "structure": {"cell": {"a": 5.194, "c": 8.831}, "sites": [["Y", "4f", "1/3", "2/3", 0.0635], ["Fe", "6h", 0.8329, 0.6658, 0.25], ["Rh", "2a", 0, 0, 0]], "relaxed_in": "r²SCAN", "starting_structure": "a calculated one from the Alexandria database"}, "ground_state": {"method": "r²SCAN", "program": "dft", "energy_above_hull_meV_per_atom": 119}, "notes_on_the_results": {"notes": ["By their coarse meshes of k-points, the list's energies can be several meV off.", "The polarisation is averaged over about 0.1 eV, and is negative since it favours the minority spin.", "The opposed moments on Y are too small to count in the order's name, and over 0.5 μB they would make it ferrimagnetic.", "This is the lowest state found from 11 collinear starts. The list's distances and energies, per Fe, are from rougher runs with fewer k-points, on the structure relaxed from parallel spins. With the two compared states relaxed and with the full k-points, the best other state lies 39 meV per Fe higher. The list leaves out further states, from +112 up."]}}